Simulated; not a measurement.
{"material": "amorphous SiO₂/largely crystalline HfO₂ with an oxide layer of 50% Ag and 50% Tl", "family": "dipole layers between amorphous silica and largely crystalline hafnia", "design": {"dopant": "Ag", "codopant": "Tl", "share": 50}, "added_cations_1e14_per_cm2": {"Ag": 3.63, "Tl": 3.63}, "method": "Learned potentials made this structure. NEP89 quenched the two films, and PET-MAD relaxed them, and then, with every mass set to 25 u, melted the middle of the stack at 5000 K, held it at 3200 K for 4.5 ps, cooled it to 1400 K in 9 ps and then to 100 K, and relaxed it. r²SCAN at 500 eV (PAW, Γ point, dipole correction) then relaxed it for up to 12 steps, towards 0.12 eV/Å. Atoms tagged 0 stayed where the potentials put them, and those tagged 2 moved as one body. The undoped stacks' and crystalline oxides' values were calculated beforehand in the DFT code, with the same PAW files. A threshold shift is the vacuum step of a blank, which is the same stack with a layer of HfO₂, less this stack's.", "check_against_measurements": "This method missed its check: for six elements, differences between mean shifts were 0.32 V off, where 0.25 was allowed and predicting no change gives 0.44. That supports a large change's direction, and not its size. The other quantities are unchecked. No measured shift was compared for Ag. No measured shift was compared for Tl.", "limits": "There is no silicon channel, gate metal or fixed charge, and the layer was put at the interface by hand. The potentials have no explicit long-range electrostatics. PET-MAD's energies favour large dipoles more than r²SCAN's do, so it probably exaggerates differences between layers. The slab's free faces can set its gap. The melt's height is fixed by an assumed volume for each oxide, which the added thickness mostly repeats.", "note": "This is one small glass. Its step scatters from glass to glass by 0.6 to 1.2 V, depending on the layer, so only the mean of many is a prediction. A state's shares are as the DFT code divides it among the atoms, and another division would give other shares.", "zero_of_the_shifts": "The blank only adds HfO₂ to HfO₂, which should shift nothing, yet its vacuum step lies 0.26 ± 0.05 V from that of the stack with no layer, for an unknown cause. So the zero of these shifts is unsure by about that much, and those from the blank were mostly more negative than the measured ones.", "threshold_shift_of_all_cells_V": {"mean": -0.949, "standard_error": 0.081, "cells": 123, "mean_from_the_stack_with_no_layer": -0.672}, "r2SCAN": {"vacuum_step_hafnia_less_silica_eV": 0.203, "slab_gap_eV": 2.69, "highest_filled_state_shares": {"O": 0.95, "Si": 0.0, "Hf": 0.05, "Tl": 0.0, "Ag": 0.0}, "lowest_empty_state_shares": {"O": 0.42, "Si": 0.06, "Hf": 0.02, "Tl": 0.09, "Ag": 0.4}, "threshold_shift_V": -1.305, "largest_force_left_eV_per_angstrom": 0.103, "dopants": {"Ag": {"effective_coordination_number": 3.41, "oxygen_bond_angstrom": 2.334, "share_of_its_oxygens_on_Si": 0.85, "share_of_its_oxygens_on_Hf": 0.31}, "Tl": {"effective_coordination_number": 2.56, "oxygen_bond_angstrom": 2.55, "share_of_its_oxygens_on_Si": 0.5, "share_of_its_oxygens_on_Hf": 0.7}}, "Si_O_Si_bridges": 43, "oxygens_on_one_Si": 10, "O_O_bonds": 0}, "structure_from_the_learned_potentials": {"cell_angstrom": [10.5, 10.5, 29.0], "elements": "O Si O Si O O Si Si O Si O Si O O O O Si O O O O Si Si O O O Si O O O O O Si O O O O Si O O O O Si O O Si Si Si O O O Si O O Si O O O O O O Si Si O O O O O Si Si Si Si O O O O O Hf O Hf O Hf O O O O Hf O O O Hf O O O Hf Hf O O O O O Hf O O O Hf O O O O O Hf Hf Hf Hf Hf Hf O O Hf O O O O Hf Hf O Hf O O Hf O Hf O O O O Hf Hf Hf O O O O Tl Ag O Tl O Tl Ag O Tl O Ag Ag", "tags": "110001111000001110101000011001101010100010010100000011001001111111111100121211121111221212211211111221221222122112122122212212122222111122121211111111111111", "positions_angstrom": [[9.354, 9.38, 11.539], [7.017, 2.089, 11.336], [5.775, 4.204, 5.659], [0.482, 7.724, 6.302], [7.397, 4.171, 7.669], [2.841, 4.229, 10.218], [5.176, 0.23, 10.264], [3.79, 10.354, 16.143], [7.029, 3.407, 12.294], [7.151, 4.893, 6.222], [1.87, 5.605, 8.537], [2.647, 4.184, 8.548], [4.549, 8.046, 6.56], [10.038, 4.964, 7.534], [7.019, 2.545, 9.776], [7.018, 5.238, 10.488], [6.406, 6.621, 9.919], [0.224, 9.252, 5.758], [7.649, 7.657, 9.777], [6.677, 8.81, 7.673], [4.191, 1.261, 9.547], [1.114, 0.074, 6.21], [10.056, 5.0, 5.902], [2.691, 8.866, 8.463], [0.391, 0.531, 7.579], [1.252, 5.619, 11.974], [2.706, 5.614, 11.19], [0.072, 7.45, 7.878], [1.223, 1.496, 5.429], [10.158, 5.598, 10.003], [2.004, 2.824, 13.174], [8.544, 4.627, 5.398], [2.912, 8.648, 10.092], [0.797, 4.043, 5.422], [3.868, 5.501, 12.309], [3.434, 2.932, 5.713], [6.662, 10.238, 9.747], [5.918, 7.465, 7.191], [4.088, 4.281, 7.812], [10.306, 6.548, 5.42], [4.606, 7.755, 13.599], [8.363, 1.619, 7.764], [0.286, 5.98, 8.558], [10.341, 3.442, 11.867], [2.669, 10.062, 6.264], [7.371, 4.977, 12.059], [9.507, 0.617, 8.386], [7.537, 9.067, 9.019], [5.611, 6.534, 8.483], [2.092, 7.518, 6.25], [8.942, 9.605, 8.491], [4.738, 3.371, 6.616], [5.705, 1.121, 11.614], [9.966, 1.059, 9.876], [7.131, 2.637, 8.153], [1.788, 3.089, 7.676], [8.924, 5.46, 12.311], [5.706, 2.26, 7.386], [6.842, 6.506, 6.254], [6.42, 5.807, 13.078], [4.353, 9.344, 10.531], [0.43, 2.4, 12.992], [5.068, 6.622, 12.592], [3.715, 0.549, 17.678], [2.874, 7.043, 10.444], [5.469, 7.153, 11.107], [5.323, 9.844, 16.148], [1.816, 9.415, 10.956], [9.596, 0.42, 11.362], [10.29, 5.03, 11.523], [1.808, 2.898, 6.038], [3.081, 8.616, 6.898], [0.341, 5.658, 17.843], [2.068, 9.084, 23.598], [10.316, 2.283, 14.484], [5.568, 9.082, 23.594], [3.431, 5.572, 17.783], [1.878, 4.449, 18.097], [7.081, 8.232, 18.157], [3.819, 2.685, 23.16], [9.565, 2.551, 18.364], [3.943, 1.626, 19.477], [7.306, 0.508, 18.217], [5.549, 5.924, 19.913], [3.821, 4.154, 21.769], [7.321, 4.153, 21.778], [2.802, 2.772, 15.011], [2.077, 6.641, 23.542], [0.215, 8.546, 17.965], [0.318, 4.157, 21.782], [7.318, 2.68, 23.165], [7.979, 2.598, 16.357], [5.215, 0.083, 19.923], [9.068, 6.64, 23.55], [3.702, 6.706, 19.432], [0.439, 1.525, 19.478], [4.261, 3.925, 15.058], [1.984, 7.927, 19.633], [2.005, 5.437, 19.954], [2.072, 3.833, 23.59], [7.323, 1.428, 21.579], [5.724, 9.694, 18.181], [3.827, 6.682, 21.584], [0.311, 1.431, 21.584], [9.457, 0.134, 19.849], [5.571, 5.271, 22.066], [0.316, 9.403, 21.784], [7.322, 6.681, 21.587], [2.159, 2.764, 19.254], [3.817, 9.402, 21.778], [9.067, 3.832, 23.598], [7.408, 2.742, 18.278], [9.89, 1.676, 16.404], [3.82, 7.933, 23.171], [2.024, 9.41, 18.244], [0.318, 7.936, 23.178], [9.069, 5.272, 22.074], [2.1, 0.218, 19.892], [5.57, 1.388, 23.53], [7.319, 7.933, 23.174], [3.818, 1.427, 21.578], [9.118, 10.4, 16.341], [7.321, 9.4, 21.78], [5.57, 6.638, 23.544], [0.208, 6.897, 19.459], [0.317, 2.684, 23.168], [1.531, 3.229, 16.459], [5.57, 0.016, 22.061], [0.321, 6.683, 21.592], [9.067, 9.084, 23.602], [2.067, 0.02, 22.067], [5.566, 3.83, 23.591], [7.468, 6.41, 19.421], [2.636, 9.234, 16.25], [7.451, 4.774, 18.155], [9.148, 5.452, 20.026], [2.067, 1.392, 23.535], [9.067, 0.02, 22.068], [8.886, 9.515, 18.297], [2.072, 5.273, 22.068], [4.112, 8.416, 18.448], [9.065, 1.389, 23.541], [0.768, 0.67, 17.672], [8.958, 7.899, 19.611], [7.312, 9.855, 14.445], [1.967, 0.903, 9.549], [5.46, 2.678, 18.834], [8.956, 5.315, 16.207], [8.297, 1.276, 11.844], [2.964, 6.745, 15.29], [6.181, 3.325, 15.491], [3.472, 0.884, 14.942], [0.559, 8.576, 12.874], [0.343, 0.939, 12.304], [3.425, 9.62, 13.006], [3.429, 2.205, 11.547]]}, "structure_after_r2SCAN": {"cell_angstrom": [10.5, 10.5, 29.0], "elements": "O Si O Si O O Si Si O Si O Si O O O O Si O O O O Si Si O O O Si O O O O O Si O O O O Si O O O O Si O O Si Si Si O O O Si O O Si O O O O O O Si Si O O O O O Si Si Si Si O O O O O Hf O Hf O Hf O O O O Hf O O O Hf O O O Hf Hf O O O O O Hf O O O Hf O O O O O Hf Hf Hf Hf Hf Hf O O Hf O O O O Hf Hf O Hf O O Hf O Hf O O O O Hf Hf Hf O O O O Tl Ag O Tl O Tl Ag O Tl O Ag Ag", "tags": "110001111000001110101000011001101010100010010100000011001001111111111100121211121111221212211211111221221222122112122122212212122222111122121211111111111111", "positions_angstrom": [[9.368, 9.394, 11.455], [7.018, 2.085, 11.319], [5.775, 4.204, 5.659], [0.482, 7.724, 6.302], [7.397, 4.171, 7.669], [2.841, 4.219, 10.205], [5.188, 0.214, 10.22], [4.0, 10.473, 15.937], [7.022, 3.4, 12.273], [7.151, 4.893, 6.222], [1.87, 5.605, 8.537], [2.647, 4.184, 8.548], [4.549, 8.046, 6.56], [10.038, 4.964, 7.534], [7.018, 2.555, 9.766], [7.042, 5.236, 10.476], [6.41, 6.614, 9.921], [0.224, 9.252, 5.758], [7.644, 7.658, 9.772], [6.677, 8.81, 7.673], [4.194, 1.219, 9.481], [1.114, 0.074, 6.21], [10.056, 5.0, 5.902], [2.691, 8.866, 8.463], [0.391, 0.531, 7.579], [1.256, 5.626, 11.946], [2.72, 5.602, 11.179], [0.072, 7.45, 7.878], [1.223, 1.496, 5.429], [10.135, 5.648, 9.991], [2.078, 2.889, 13.004], [8.544, 4.627, 5.398], [2.951, 8.627, 10.086], [0.797, 4.043, 5.422], [3.889, 5.467, 12.279], [3.434, 2.932, 5.713], [6.688, 10.262, 9.722], [5.918, 7.465, 7.191], [4.088, 4.281, 7.812], [10.306, 6.548, 5.42], [4.581, 7.733, 13.572], [8.363, 1.619, 7.764], [0.286, 5.98, 8.558], [10.39, 3.432, 11.696], [2.669, 10.062, 6.264], [7.381, 4.967, 12.05], [9.507, 0.617, 8.386], [7.537, 9.067, 9.019], [5.611, 6.534, 8.483], [2.092, 7.518, 6.25], [8.942, 9.605, 8.491], [4.738, 3.371, 6.616], [5.702, 1.119, 11.569], [9.986, 1.081, 9.857], [7.131, 2.637, 8.153], [1.788, 3.089, 7.676], [8.944, 5.418, 12.305], [5.706, 2.26, 7.386], [6.842, 6.506, 6.254], [6.441, 5.804, 13.065], [4.41, 9.305, 10.458], [0.51, 2.451, 12.858], [5.072, 6.598, 12.592], [3.899, 0.684, 17.448], [2.895, 7.025, 10.422], [5.474, 7.13, 11.106], [5.552, 10.024, 15.935], [1.893, 9.397, 10.998], [9.61, 0.435, 11.336], [10.3, 5.035, 11.484], [1.808, 2.898, 6.038], [3.081, 8.616, 6.898], [0.595, 5.788, 17.618], [2.326, 9.238, 23.375], [10.399, 2.445, 14.338], [5.826, 9.236, 23.371], [3.663, 5.736, 17.533], [2.13, 4.592, 17.891], [7.321, 8.374, 17.953], [4.077, 2.839, 22.937], [9.768, 2.673, 18.182], [4.158, 1.756, 19.269], [7.565, 0.639, 18.014], [5.798, 6.064, 19.685], [4.079, 4.308, 21.546], [7.578, 4.307, 21.555], [2.951, 2.864, 14.828], [2.335, 6.795, 23.32], [0.456, 8.664, 17.751], [0.576, 4.311, 21.559], [7.575, 2.834, 22.942], [8.153, 2.723, 16.167], [5.454, 0.23, 19.691], [9.325, 6.794, 23.327], [3.963, 6.851, 19.206], [0.678, 1.671, 19.272], [4.413, 3.999, 14.858], [2.239, 8.061, 19.411], [2.268, 5.575, 19.723], [2.33, 3.987, 23.367], [7.58, 1.582, 21.356], [5.972, 9.841, 17.965], [4.084, 6.836, 21.361], [0.568, 1.585, 21.361], [9.714, 0.263, 19.643], [5.829, 5.425, 21.843], [0.574, 9.557, 21.561], [7.579, 6.835, 21.364], [2.387, 2.903, 19.039], [4.075, 9.556, 21.554], [9.324, 3.986, 23.375], [7.612, 2.879, 18.081], [10.064, 1.795, 16.248], [4.077, 8.087, 22.948], [2.258, 9.538, 18.042], [0.576, 8.09, 22.955], [9.326, 5.426, 21.851], [2.344, 0.357, 19.669], [5.827, 1.542, 23.307], [7.576, 8.087, 22.951], [4.075, 1.581, 21.355], [9.329, 10.506, 16.109], [7.578, 9.554, 21.557], [5.828, 6.792, 23.321], [0.454, 7.032, 19.242], [0.574, 2.838, 22.945], [1.714, 3.336, 16.277], [5.827, 0.17, 21.838], [0.578, 6.837, 21.369], [9.324, 9.238, 23.379], [2.324, 0.174, 21.844], [5.824, 3.984, 23.368], [7.713, 6.561, 19.208], [2.876, 9.315, 16.037], [7.696, 4.908, 17.954], [9.403, 5.606, 19.796], [2.324, 1.546, 23.312], [9.324, 0.174, 21.845], [9.132, 9.642, 18.106], [2.329, 5.427, 21.845], [4.371, 8.56, 18.237], [9.322, 1.543, 23.318], [0.965, 0.785, 17.47], [9.207, 8.043, 19.407], [7.569, 9.91, 14.35], [1.961, 0.906, 9.664], [5.654, 2.805, 18.578], [9.174, 5.447, 16.029], [8.305, 1.279, 11.816], [2.874, 6.795, 15.214], [6.323, 3.402, 15.346], [3.615, 0.974, 14.725], [0.493, 8.519, 12.858], [0.369, 0.95, 12.26], [3.382, 9.58, 13.007], [3.545, 2.212, 11.516]]}, "run_times": ["melt and quench of 2 cells with the learned potential PET-MAD, 64 runs (156 atoms): 1,989 to 6,281 s each on 4 vCPUs (AMD EPYC, Intel Xeon).", "r²SCAN relaxation, 124 runs (156 atoms): 122 to 889 s each on 16 vCPUs (AMD EPYC, Intel Xeon).", "HSE06 single point, 4 runs (156 atoms): 450 to 810 s each on 16 vCPUs (AMD EPYC, Intel Xeon)."]}